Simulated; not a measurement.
{"formula": "AgTaF6", "space_group": "P4_2/mcm", "property": "Seebeck coefficient against doping and temperature", "of": {"carriers": "holes"}, "method": {"name": "Boltzmann equation at a constant relaxation time, on r²SCAN's bands with spin–orbit coupling", "program": "The DFT code and BoltzTraP2 26.3.1", "known_error": "In our only tests with gaps over 1 eV in r²SCAN, on three oxides and TiCoSb, whose gaps reach 2.2 eV, it fell short of all 14 measured coefficients, typically by a third. Our checks add no k-points between the lines that a note describes, so a value can occasionally be off by several times what they show, above all where many bands cross near an edge, as in a supercell."}, "notes": ["Each mass is that of one parabolic band with as many holes and the same conductivity or Seebeck coefficient.", "The values without an axis are for grains of all orientations side by side.", "While one sign of carrier conducts, the coefficient depends on how the relaxation time changes with energy, and not on its length. The second set of values has scattering in proportion to the density of states, which in doped crystals missed measurements by more, nearly always falling short, and sometimes had the wrong sign.", "Doping only moves the Fermi level in the static crystal's bands, which is crude at 10²¹ per cm³. Phonon drag and polarons are left out, and whether the crystal can be so doped or so heated isn't calculated.", "The remaining notes are on the crystal's structure and ground state.", "r²SCAN puts Cu's and Ag's filled d levels too high, so such a compound's gap is typically 1 to 2 eV too narrow, and can close.", "With spin–orbit coupling a gap in r²SCAN is usually too narrow, so it needn't be nearer the real one than the gap without."], "caution": "Some of these results are doubtful; see the notes after them.", "structure": {"cell": {"a": 5.009, "c": 9.374}, "sites": [["Ag", "2b", 0, 0, 0.25], ["Ta", "2c", 0.5, 0.5, 0], ["F", "4i", 0.2303, 0.2303, 0], ["F", "8o", 0.308, 0.308, 0.3574]], "relaxed_in": "r²SCAN", "starting_structure": "a measured one from the Crystallography Open Database"}, "values": {"net_doping_per_cm3": [1e+18, 1e+19, 1e+20, 1e+21], "seebeck_coefficient_microvolt_per_K": {"300 K": [789, 590, 392, 193], "600 K": [831, 632, 434, 234], "900 K": [854, 656, 457, 257]}, "seebeck_coefficient_with_scattering_by_density_of_states_microvolt_per_K": {"300 K": [732, 533, 336, 150], "600 K": [812, 614, 415, 218], "900 K": [845, 646, 448, 249]}, "seebeck_coefficient_by_axis_microvolt_per_K": {"a": {"300 K": [788, 590, 391, 192], "600 K": [830, 631, 433, 232], "900 K": [852, 654, 455, 255]}, "c": {"300 K": [791, 593, 394, null], "600 K": [null, null, null, null], "900 K": [null, null, null, null]}}, "conductivity_over_relaxation_time_1e18_per_ohm_m_s": {"300 K": [0.0031, 0.031, 0.31, 2.8], "600 K": [0.0016, 0.016, 0.16, 1.5], "900 K": [0.001, 0.01, 0.1, 0.96]}, "conductivity_over_relaxation_time_by_axis_1e18_per_ohm_m_s": {"a": {"300 K": [0.0033, 0.033, 0.32, 2.9], "600 K": [0.0017, 0.017, 0.17, 1.6], "900 K": [0.0011, 0.011, 0.11, 0.99]}, "c": {"300 K": [0.0028, 0.028, 0.27, null], "600 K": [null, null, null, null], "900 K": [null, null, null, null]}}, "fermi_level_below_the_valence_band_top_eV": {"300 K": [-0.18, -0.12, -0.06, 0.0], "600 K": [-0.43, -0.31, -0.19, -0.07], "900 K": [-0.68, -0.5, -0.33, -0.14]}, "conductivity_mass_in_electron_masses": {"300 K": [9.1, 9.1, 9.2, 10], "600 K": [17, 17, 18, 19], "900 K": [28, 28, 28, 29]}, "seebeck_mass_in_electron_masses": {"300 K": [9.9, 9.8, 9.8, 9.0], "600 K": [6.8, 6.8, 6.8, 6.4], "900 K": [5.4, 5.4, 5.4, 5.2]}, "highest_power_factor_over_relaxation_time_1e10_W_per_m_K2_s": {"300 K": 10, "600 K": 8.1, "900 K": 6.3}, "doping_at_that_power_factor_per_cm3": {"300 K": 1e+21, "600 K": 1e+21, "900 K": 1e+21}, "seebeck_coefficient_at_that_power_factor_microvolt_per_K": {"300 K": 193, "600 K": 234, "900 K": 257}, "gap_of_these_bands_eV": 3.83}, "ground_state": {"method": "r²SCAN", "program": "dft", "energy_above_hull_meV_per_atom": 0, "magnetic_order": "none"}, "notes_on_the_results": {"notes": ["The holes are so heavy that they may hop rather than move in bands, which the calculation assumes.", "The bands have a gap of 3.83 eV, against a gap of 3.96 eV without spin–orbit coupling.", "Within 0.3 eV of their top, the valence bands have maxima at M (one valley), at a point near k = (0.26, 0.26, 0.5) (4 valleys, 0.01 eV lower), at Γ (one valley, 0.01 eV lower), at X (2 valleys, 0.02 eV lower) and further off at other points. Here k is in the reciprocal axes of the conventional cell. Valleys with a barrier of under 15 meV between them count as one. Where two bands cross, the interpolation can make the crossing look like a valley.", "The sums count the calculated bands' states within 1.2 eV of the band edges, with BoltzTraP2's limit on the Fermi function's argument (fd._FD_XMAX) set to 60. For the second set, our script finds the mean squared velocity at each energy in bins of 0.005 meV, on up to eight randomly shifted k-meshes.", "BoltzTraP2 interpolated the bands from 119 k-points that symmetry leaves distinct, and misses further points near the edges by about 1 meV. The crystal's lattice planes lie up to 9.4 Å apart, so each k-point near a band edge was put on a line of 12 across the zone, at right angles to those planes. As a check, the sums were repeated with lines of half as many, and with a Fourier series that is smoother from one line to the next, each time with other random shifts. That changes the given tables of Seebeck coefficients and conductivities by 4% or less, with a coefficient's size taken as at least 86 μV/K and at most 500. Any that it changes by over 5%, or doesn't give, is null, as is an axis's coefficient wherever its conductivity is. So is any mass or power factor that rests on one, or itself changes by over 10%, or whose best doping isn't settled.", "The highest power factor is sought among the dopings of 10¹⁷ to 10²¹ per cm³ that give the coefficient the carriers' own sign, and leave the Fermi level within 0.5 eV of the gap. At 300, 600 and 900 K it is still rising at one of those limits."]}, "run_times": {"this_property": ["r²SCAN+SOC single point with band energies, 2 runs (16 atoms, 75 k-points): 11 s (bands at 31 k-points) and 14 s (bands at 30 k-points) on 16 vCPUs (AMD EPYC).", "r²SCAN+SOC single point with band energies (16 atoms, 75 k-points, bands at 92 k-points): 3.5 min on 4 vCPUs (Intel Xeon).", "BoltzTraP2, band interpolation and Boltzmann transport, 3 runs (16 atoms, 18 bands): from 18 s (67 irreducible k-points) to 28 s (119 irreducible k-points) on 4 vCPUs (AMD EPYC), summing to 65 s.", "BoltzTraP2, band interpolation and search for valleys (16 atoms, 18 bands, 33 irreducible k-points): 3 s on 4 vCPUs (AMD EPYC).", "Together these used 25 vCPU-minutes."]}}